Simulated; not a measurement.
{"material": "I-4 Ti₃Ge(100) on Pm-3m LuMg(100)", "family": "joints between two conductors", "design": {"substrate": "LuMg", "film": "Ti3Ge", "fit": 1}, "method": "One abrupt interface between two stoichiometric slabs in vacuum, at 0 K, with the film strained to the substrate. Indices are on the axes of each space group's standard setting. Each crystal was relaxed beforehand in r²SCAN+rVV10 in VASP. The learned potential PET-MAD ranked its faces and endings, and with D3 chose the arrangement, and but for magnetic metals and some other magnets set the film's thinning and inner displacements and each slab's far face, which DFT holds as they are. r²SCAN+rVV10 in our DFT code (PAW, 480 eV, dipole correction) relaxed up to 6 Å on each side of the interface, and the same atoms of each slab alone, for up to three pairs of endings. The values are those of the pair with the highest work of separation less the cost of its two cuts, which is the potential's less what the bare slabs gain in DFT.", "check_against_measurements": {"summary": "The works were compared with published values for 30 pairs. The 6 pairs of solid elements, whose values rest on estimated surface energies, were 0.27 J/m² off (root mean square), but the 24 of a metal on a carbide, nitride or boride, mostly measured as liquid drops and then raised by 28% (the median by which the solid metals' calculated surface energies exceed their liquids' measured surface tensions), were 1.3 J/m² too high on average, and their differences hardly beat predicting none (1.15 against 1.26 J/m²). The work functions of 41 faces, nearly all of elements, were 0.31 eV off, and 0.11 eV too low on average. Works between other compounds, and the distance, are unchecked. About a fifth of the library was added after this comparison: most of its magnets, ordered alloys and semimetals, every crystal of over 24 atoms, and those with Pr, Nd or a noble gas.", "properties": {"work of separation": {"bar": "missed, with an error in a change of 1.18 J/m², against a bar of 0.45 and 1.44 for predicting no change", "least_change_taken_as_resolved": "1.45 J/m²"}, "contact potential": {"bar": "missed, with an error in a change of 0.41 eV, against a bar of 0.30 and 0.82 for predicting no change", "least_change_taken_as_resolved": "0.45 eV"}}}, "known_limit": "Where our DFT code holds a lanthanide's 4f shell in the core, it uses pslibrary's PAW files with an added f projector. That projector was set by agreement with VASP, so a repeat in VASP isn't wholly independent.", "warnings": ["The 4f electrons of Lu are held in the core, as for a trivalent atom, by pslibrary's PAW files with an added f projector that was set by agreement with VASP.", "Nothing tests how far the two crystals would react in time, or whether this interface could be grown. Other faces, endings or oxygen contents can give very different values."], "substrate": {"formula": "LuMg", "space_group": "Pm-3m", "lattice_lengths_A": [3.71, 3.71, 3.71], "face": "(100)", "cells_in_the_ending": 1, "outer_planes_before_relaxing": "Lu, Mg at 1.9 Å", "on_the_relaxed_bare_face": "each element's outermost atom lies at a depth of 0.0 Å for Lu and 1.8 Å for Mg", "bare_work_function_eV": 3.24}, "film": {"formula": "Ti3Ge", "space_group": "I-4", "lattice_lengths_A": [10.184, 10.184, 5.129], "face": "(100)", "cells_in_the_ending": 1, "outer_planes_before_relaxing": "Ti₂, TiGe at 0.8 Å, TiGe at 1.4 Å, Ti₂ at 2.1 Å", "on_the_relaxed_bare_face": "each element's outermost atom lies at a depth of 0.0 Å for Ti and 0.3 Å for Ge", "note": "The lattice lengths are the unstrained crystal's, and the bare levels the strained film's.", "bare_work_function_eV": 3.43}, "fit": "1 cell of Ti₃Ge(100) on 4 of LuMg(100), with [001] along [011], in 55.0 Å² and 80 atoms; the film is strained by +3.0% and +2.3% in the plane and −2.4% along its normal", "values": {"work_of_separation_J_per_m2": 3.13, "shortest_distance_across_A": 2.81, "contact_potential_eV": 0.19}, "standard_errors": {"work_of_separation_J_per_m2": 0.11, "contact_potential_eV": 0.23, "shortest_distance_across_A": 0.06}, "definitions": {"work_of_separation_J_per_m2": "The energy to part the interface into two relaxed slabs, with the film still strained.", "shortest_distance_across_A": "The shortest distance between an atom of the substrate and one of the film.", "contact_potential_eV": "The film's work function less the substrate's, on the bare faces that join.", "standard_errors": "Rough allowances for tied endings, a field in a slab, charge in r²SCAN's bands or a semimetal's gap on the k-mesh. They aren't statistical, and leave out the method's own error."}, "search": ["the learned potential PET-MAD, with D3's dispersion, relaxed 48 placings of 6 pairs of endings, and has a work of separation of 3.38 J/m² for this one", "LuMg ends, before relaxing and in one cell of its face, in Lu, Mg at 1.9 Å", "Ti₃Ge ends, before relaxing and in one cell of its face, in Ti₂, TiGe at 0.8 Å, TiGe at 1.4 Å, Ti₂ at 2.1 Å"], "other_endings": ["in the same DFT with Ti₃Ge ending in TiGe, Ti₂ at 0.7 Å, Ti at 1.2 Å, TiGe at 1.7 Å, which ranks 0.10 J/m² behind: contact potential +0.64 eV and work of separation 2.92 J/m², with a bare work function of 3.89 eV for Ti₃Ge and Ge–Lu nearest across (its joined cell's furthest atom, of Ge, moved 0.81 Å)", "in the same DFT with Ti₃Ge ending in Ti, TiGe at 0.5 Å, Ti at 0.7 Å, TiGe at 1.5 Å, which ranks 0.18 J/m² behind: contact potential +0.39 eV and work of separation 2.95 J/m², with a bare work function of 3.63 eV for Ti₃Ge and Ti–Lu nearest across (its joined cell's furthest atom, of Lu, moved 0.57 Å)", "another pair of endings ties with the first, in this ranking or in the potential's alone, so its values could have come first"], "bonding": "shortest distance across 2.81 Å (Ge–Lu, the film's atom first); contacts within 1.17 times their covalent radii and 0.7 Å of both atoms' shortest: Ge–Lu 9.1 per nm² at 2.81–3.44 Å, Ti–Lu 25.4 per nm² at 2.88–3.40 Å, Ti–Mg 3.6 per nm² at 3.30–3.45 Å", "structure": {"cell_A": [[3.71, 3.71, 0.0], [-7.419, 7.419, 0.0], [0.0, 0.0, 43.2]], "symbols": "Mg Lu Mg Lu Mg Lu Mg Lu Mg Lu Mg Lu Mg Lu Mg Lu Mg Lu Mg Lu Mg Lu Mg Lu Mg Lu Mg Lu Mg Lu Mg Lu Ti Ti Ge Ti Ti Ge Ti Ti Ti Ti Ge Ti Ti Ge Ti Ti Ti Ti Ge Ti Ti Ge Ti Ti Ti Ti Ge Ti Ti Ge Ti Ti Ti Ti Ge Ti Ti Ge Ti Ti Ti Ti Ge Ti Ti Ge Ti Ti", "substrate_atoms": 32, "positions_from_the_learned_potential_A": [[-1.85, 5.56, 7.34], [-3.71, 3.71, 9.24], [-1.85, 5.56, 11.09], [-3.71, 3.71, 12.9], [-1.85, 5.56, 14.76], [-0.02, 7.44, 16.62], [-1.98, 5.68, 18.54], [0.23, 7.14, 20.31], [-1.85, 9.27, 7.34], [-3.71, 7.42, 9.24], [-1.85, 9.27, 11.09], [-3.71, 7.42, 12.9], [-5.56, 5.56, 14.76], [-3.73, 7.42, 16.59], [-1.89, 9.23, 18.67], [-3.99, 7.59, 20.53], [-5.56, 9.27, 7.34], [-7.42, 7.42, 9.24], [-5.56, 9.27, 11.09], [0.0, 0.0, 12.9], [1.85, 1.85, 14.76], [-7.36, 7.38, 16.6], [-5.52, 9.29, 18.36], [-0.15, 0.34, 20.62], [1.86, 5.56, 7.34], [0.0, 3.71, 9.24], [1.86, 5.56, 11.09], [0.0, 3.71, 12.9], [-1.85, 1.85, 14.76], [-0.02, 3.75, 16.52], [-1.78, 1.79, 18.21], [0.02, 3.7, 19.89], [-1.67, 6.89, 35.86], [1.17, 6.05, 35.19], [-3.44, 4.92, 35.58], [-4.75, 8.4, 35.27], [-2.11, 9.25, 34.59], [1.59, 3.48, 34.85], [-1.04, 4.64, 34.44], [-0.1, 1.53, 34.06], [-3.2, 6.93, 33.59], [-0.33, 7.12, 33.32], [-5.71, 7.46, 32.9], [-4.35, 9.77, 32.85], [0.9, 4.48, 32.37], [-1.44, 3.09, 32.37], [-1.83, 8.65, 31.73], [-1.97, 5.58, 31.47], [0.16, 1.28, 31.19], [-4.3, 7.8, 30.7], [2.1, 3.0, 30.51], [0.44, 6.64, 30.44], [-0.4, 3.76, 29.76], [-4.03, 5.41, 29.69], [-2.92, 10.14, 29.51], [-2.05, 7.17, 29.04], [2.32, 5.07, 28.7], [-5.82, 8.89, 28.44], [-0.17, 5.58, 27.93], [-2.51, 4.2, 27.91], [-4.67, 6.38, 27.31], [-3.28, 8.73, 27.29], [0.02, 3.06, 26.82], [-0.09, 0.09, 26.53], [-1.68, 6.86, 26.19], [1.27, 5.96, 25.73], [-3.46, 4.89, 25.55], [-5.14, 8.49, 25.45], [-2.26, 9.34, 24.79], [1.56, 3.57, 24.76], [-1.07, 4.58, 24.53], [-0.17, 1.64, 24.0], [-3.28, 6.9, 23.7], [-0.17, 7.12, 23.48], [-5.79, 7.48, 22.92], [-4.42, 9.71, 22.97], [0.9, 4.67, 22.5], [-1.36, 3.14, 22.27], [-1.76, 8.77, 22.03], [-1.81, 5.66, 21.8]], "relaxed_positions_A": [[-1.85, 5.56, 7.34], [-3.71, 3.71, 9.24], [-1.85, 5.56, 11.09], [-3.71, 3.71, 12.9], [-1.85, 5.56, 14.76], [-0.01, 7.44, 16.64], [-1.97, 5.71, 18.6], [0.23, 7.21, 20.42], [-1.85, 9.27, 7.34], [-3.71, 7.42, 9.24], [-1.85, 9.27, 11.09], [-3.71, 7.42, 12.9], [-5.56, 5.56, 14.76], [-3.73, 7.41, 16.59], [-1.94, 9.24, 18.73], [-3.96, 7.5, 20.66], [-5.56, 9.27, 7.34], [-7.42, 7.42, 9.24], [-5.56, 9.27, 11.09], [0.0, 0.0, 12.9], [1.85, 1.85, 14.76], [-7.36, 7.39, 16.62], [-5.49, 9.28, 18.44], [-0.13, 0.35, 20.72], [1.86, 5.56, 7.34], [0.0, 3.71, 9.24], [1.86, 5.56, 11.09], [0.0, 3.71, 12.9], [-1.85, 1.85, 14.76], [-0.03, 3.75, 16.55], [-1.8, 1.8, 18.27], [-0.01, 3.73, 19.95], [-1.66, 6.87, 35.96], [1.18, 6.03, 35.29], [-3.42, 4.91, 35.68], [-4.74, 8.39, 35.36], [-2.1, 9.23, 34.69], [1.61, 3.46, 34.95], [-1.03, 4.63, 34.54], [-0.09, 1.51, 34.16], [-3.19, 6.91, 33.69], [-0.32, 7.1, 33.42], [-5.7, 7.45, 33.0], [-4.33, 9.75, 32.95], [0.91, 4.46, 32.47], [-1.43, 3.07, 32.46], [-1.82, 8.64, 31.83], [-1.96, 5.57, 31.57], [0.17, 1.26, 31.29], [-4.28, 7.78, 30.8], [2.11, 2.99, 30.6], [0.45, 6.63, 30.54], [-0.38, 3.75, 29.86], [-4.02, 5.39, 29.79], [-2.91, 10.12, 29.61], [-2.04, 7.15, 29.14], [2.34, 5.05, 28.79], [-5.8, 8.87, 28.54], [-0.15, 5.57, 28.03], [-2.5, 4.18, 28.01], [-4.65, 6.36, 27.41], [-3.27, 8.72, 27.39], [0.02, 3.03, 26.9], [-0.07, 0.07, 26.64], [-1.67, 6.83, 26.29], [1.27, 5.97, 25.83], [-3.45, 4.87, 25.65], [-5.14, 8.5, 25.57], [-2.24, 9.31, 24.88], [1.55, 3.57, 24.85], [-1.06, 4.57, 24.62], [-0.2, 1.64, 24.12], [-3.3, 6.86, 23.77], [-0.1, 7.12, 23.56], [-5.82, 7.49, 23.06], [-4.39, 9.7, 23.09], [0.93, 4.65, 22.53], [-1.34, 3.12, 22.35], [-1.81, 8.77, 22.14], [-1.71, 5.67, 21.89]], "largest_force_eV_per_A": 0.066}, "run_times": ["structure search with the learned potential PET-MAD and D3 (80 atoms): 200 s on 16 vCPUs (AMD EPYC).", "r²SCAN+rVV10 relaxation of a slab in our DFT code, 4 runs (32 to 80 atoms): 43 to 906 s each on 16 vCPUs (AMD EPYC).", "r²SCAN+rVV10 single point of a slab in our DFT code, 4 runs (32 to 80 atoms): 33 to 822 s each on 16 vCPUs (AMD EPYC).", "r²SCAN+rVV10 relaxation of a slab in our DFT code, 3 runs (48 atoms): 78 to 287 s each on 16 vCPUs (AMD EPYC, Intel Xeon).", "r²SCAN+rVV10 single point of a slab in our DFT code, 3 runs (48 atoms): 69 to 305 s each on 16 vCPUs (AMD EPYC, Intel Xeon)."]}